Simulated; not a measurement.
{"formula": "LiSrFeF6", "space_group": "P2_1/c", "property": "shifts of the vibrations at Γ with pressure", "method": {"name": "harmonic modes at Γ, from force constants by displacements in r²SCAN+U, in cells with 2% less and more volume, with the shape and atoms relaxed, in the same magnetic order", "program": "The DFT code, with our own scripts for the modes and their slopes", "known_error": "We haven't tested a magnet's slopes against measurement, but in 14 insulators without moments, half of 62 measured slopes, all under 10 cm⁻¹ per GPa, were met within 0.4."}, "notes": ["A Grüneisen parameter is −d ln ν/d ln V, and a slope is that times the frequency over the bulk modulus, both at zero pressure and 0 K.", "In our tests, two codes' Grüneisen parameters differed by up to 0.15 for lines above 170 cm⁻¹, and mostly by up to 0.4 for those from 90 to 150, and none under 90 was compared. For a line near 90 cm⁻¹ that pressure softens fast, they were −5.9 and −4.4.", "Polar modes are taken at their transverse frequencies.", "The cell's angles change too, so the axes' changes needn't add up to the volume's.", "The remaining notes are on the crystal's structure and ground state.", "In our tests on five chlorides and bromides, the gap in r²SCAN with a U was up to 1.5 eV too narrow. We have tested no fluoride, whose gap may be several eV too narrow.", "r²SCAN+U can choose the wrong magnetic order, or give one to a crystal that really has none."], "caution": "The crystal's structure or ground state is in some doubt; see the notes after the results.", "values": {"highest_mode_slope_cm-1_per_GPa": 7.1, "highest_mode_gruneisen_parameter": 0.68, "least_gruneisen_parameter_of_modes_from_50_cm-1": -0.1, "modes": [{"frequency_cm-1": 68, "symmetry": "Ag", "allowed_in": "Raman", "gruneisen_parameter": 5.3, "slope_cm-1_per_GPa": 6.3, "kinetic_energy_and_motion": "F 49%, Fe 24%, Sr 24%; shifts FeF₆ groups"}, {"frequency_cm-1": 73, "symmetry": "Ag", "allowed_in": "Raman", "gruneisen_parameter": 1.7, "slope_cm-1_per_GPa": 2.2, "kinetic_energy_and_motion": "Sr 42%, F 34%, Fe 24%"}, {"frequency_cm-1": 73, "symmetry": "Au", "allowed_in": "infrared", "gruneisen_parameter": 2.3, "slope_cm-1_per_GPa": 3.0, "kinetic_energy_and_motion": "F 80%, Fe 16%"}, {"frequency_cm-1": 79, "symmetry": "Bg", "allowed_in": "Raman", "gruneisen_parameter": 2.0, "slope_cm-1_per_GPa": 2.8, "kinetic_energy_and_motion": "F 64%, Fe 24%; shifts FeF₆ groups"}, {"frequency_cm-1": 83, "symmetry": "Ag", "allowed_in": "Raman", "gruneisen_parameter": 2.4, "slope_cm-1_per_GPa": 3.4, "kinetic_energy_and_motion": "F 53%, Sr 27%, Fe 18%"}, {"frequency_cm-1": 83, "symmetry": "Bg", "allowed_in": "Raman", "gruneisen_parameter": 0.2, "slope_cm-1_per_GPa": 0.4, "kinetic_energy_and_motion": "F 55%, Sr 35%"}, {"frequency_cm-1": 87, "symmetry": "Au", "allowed_in": "infrared", "gruneisen_parameter": 1.9, "slope_cm-1_per_GPa": 2.9, "kinetic_energy_and_motion": "F 72%, Sr 24%; turns FeF₆ groups"}, {"frequency_cm-1": 88, "symmetry": "Bu", "allowed_in": "infrared", "gruneisen_parameter": -0.1, "slope_cm-1_per_GPa": -0.2, "kinetic_energy_and_motion": "F 54%, Sr 43%"}, {"frequency_cm-1": 94, "symmetry": "Ag", "allowed_in": "Raman", "gruneisen_parameter": 0.5, "slope_cm-1_per_GPa": 0.8, "kinetic_energy_and_motion": "F 80%"}, {"frequency_cm-1": 100, "symmetry": "Bu", "allowed_in": "infrared", "gruneisen_parameter": 1.6, "slope_cm-1_per_GPa": 2.8, "kinetic_energy_and_motion": "F 78%, Sr 21%; turns FeF₆ groups"}, {"frequency_cm-1": 104, "symmetry": "Bg", "allowed_in": "Raman", "gruneisen_parameter": 1.2, "slope_cm-1_per_GPa": 2.3, "kinetic_energy_and_motion": "F 65%, Sr 19%"}, {"frequency_cm-1": 104, "symmetry": "Au", "allowed_in": "infrared", "gruneisen_parameter": 0.5, "slope_cm-1_per_GPa": 0.9, "kinetic_energy_and_motion": "F 73%, Fe 22%"}, {"frequency_cm-1": 105, "symmetry": "Ag", "allowed_in": "Raman", "gruneisen_parameter": 1.1, "slope_cm-1_per_GPa": 2.1, "kinetic_energy_and_motion": "F 68%, Sr 21%"}, {"frequency_cm-1": 114, "symmetry": "Bg", "allowed_in": "Raman", "gruneisen_parameter": 1.7, "slope_cm-1_per_GPa": 3.4, "kinetic_energy_and_motion": "F 48%, Sr 34%, Fe 17%"}, {"frequency_cm-1": 116, "symmetry": "Bu", "allowed_in": "infrared", "gruneisen_parameter": 1.2, "slope_cm-1_per_GPa": 2.4, "kinetic_energy_and_motion": "F 58%, Sr 41%"}, {"frequency_cm-1": 118, "symmetry": "Au", "allowed_in": "infrared", "gruneisen_parameter": 0.8, "slope_cm-1_per_GPa": 1.6, "kinetic_energy_and_motion": "Sr 47%, F 45%"}, {"frequency_cm-1": 119, "symmetry": "Bg", "allowed_in": "Raman", "gruneisen_parameter": 1.1, "slope_cm-1_per_GPa": 2.4, "kinetic_energy_and_motion": "F 57%, Sr 33%"}, {"frequency_cm-1": 120, "symmetry": "Ag", "allowed_in": "Raman", "gruneisen_parameter": 1.1, "slope_cm-1_per_GPa": 2.2, "kinetic_energy_and_motion": "F 78%, Sr 18%"}, {"frequency_cm-1": 124, "symmetry": "Ag", "allowed_in": "Raman", "gruneisen_parameter": 1.1, "slope_cm-1_per_GPa": 2.3, "kinetic_energy_and_motion": "Sr 72%, F 23%"}, {"frequency_cm-1": 125, "symmetry": "Au", "allowed_in": "infrared", "gruneisen_parameter": 1.1, "slope_cm-1_per_GPa": 2.4, "kinetic_energy_and_motion": "F 60%, Sr 35%"}, {"frequency_cm-1": 127, "symmetry": "Bu", "allowed_in": "infrared", "gruneisen_parameter": 1.9, "slope_cm-1_per_GPa": 4.3, "kinetic_energy_and_motion": "F 52%, Sr 42%"}, {"frequency_cm-1": 133, "symmetry": "Bg", "allowed_in": "Raman", "gruneisen_parameter": 1.9, "slope_cm-1_per_GPa": 4.3, "kinetic_energy_and_motion": "Sr 70%, F 26%"}, {"frequency_cm-1": 143, "symmetry": "Au", "allowed_in": "infrared", "gruneisen_parameter": 2.2, "slope_cm-1_per_GPa": 5.6, "kinetic_energy_and_motion": "F 48%, Sr 32%, Fe 18%"}, {"frequency_cm-1": 149, "symmetry": "Bu", "allowed_in": "infrared", "gruneisen_parameter": 0.7, "slope_cm-1_per_GPa": 1.7, "kinetic_energy_and_motion": "F 62%, Fe 35%; shifts FeF₆ groups"}, {"frequency_cm-1": 154, "symmetry": "Bg", "allowed_in": "Raman", "gruneisen_parameter": 0.8, "slope_cm-1_per_GPa": 2.0, "kinetic_energy_and_motion": "F 72%, Sr 23%"}, {"frequency_cm-1": 157, "symmetry": "Bu", "allowed_in": "infrared", "gruneisen_parameter": 2.2, "slope_cm-1_per_GPa": 6.1, "kinetic_energy_and_motion": "F 77%, Sr 21%"}, {"frequency_cm-1": 162, "symmetry": "Ag", "allowed_in": "Raman", "gruneisen_parameter": 0.9, "slope_cm-1_per_GPa": 2.6, "kinetic_energy_and_motion": "F 61%, Sr 27%"}, {"frequency_cm-1": 163, "symmetry": "Bg", "allowed_in": "Raman", "gruneisen_parameter": 1.8, "slope_cm-1_per_GPa": 5.0, "kinetic_energy_and_motion": "F 57%, Fe 23%, Sr 18%"}, {"frequency_cm-1": 163, "symmetry": "Au", "allowed_in": "infrared", "gruneisen_parameter": 1.0, "slope_cm-1_per_GPa": 2.9, "kinetic_energy_and_motion": "Sr 53%, F 37%"}, {"frequency_cm-1": 168, "symmetry": "Au", "allowed_in": "infrared", "gruneisen_parameter": 0.8, "slope_cm-1_per_GPa": 2.2, "kinetic_energy_and_motion": "F 63%, Sr 30%"}, {"frequency_cm-1": 171, "symmetry": "Bu", "allowed_in": "infrared", "gruneisen_parameter": 1.3, "slope_cm-1_per_GPa": 3.9, "kinetic_energy_and_motion": "F 90%; bends FeF₆ groups"}, {"frequency_cm-1": 179, "symmetry": "Ag", "allowed_in": "Raman", "gruneisen_parameter": 0.81, "slope_cm-1_per_GPa": 2.5, "kinetic_energy_and_motion": "F 74%; bends FeF₆ groups"}, {"frequency_cm-1": 185, "symmetry": "Au", "allowed_in": "infrared", "gruneisen_parameter": 1.54, "slope_cm-1_per_GPa": 5.0, "kinetic_energy_and_motion": "F 86%"}, {"frequency_cm-1": 188, "symmetry": "Bg", "allowed_in": "Raman", "gruneisen_parameter": 0.45, "slope_cm-1_per_GPa": 1.5, "kinetic_energy_and_motion": "F 77%, Sr 16%; bends FeF₆ groups"}, {"frequency_cm-1": 189, "symmetry": "Bu", "allowed_in": "infrared", "gruneisen_parameter": 0.76, "slope_cm-1_per_GPa": 2.5, "kinetic_energy_and_motion": "F 76%; bends FeF₆ groups"}, {"frequency_cm-1": 192, "symmetry": "Au", "allowed_in": "infrared", "gruneisen_parameter": 1.07, "slope_cm-1_per_GPa": 3.6, "kinetic_energy_and_motion": "F 90%; bends FeF₆ groups"}, {"frequency_cm-1": 195, "symmetry": "Bg", "allowed_in": "Raman", "gruneisen_parameter": 1.71, "slope_cm-1_per_GPa": 5.9, "kinetic_energy_and_motion": "F 46%, Fe 23%, Li 20%"}, {"frequency_cm-1": 198, "symmetry": "Bg", "allowed_in": "Raman", "gruneisen_parameter": 1.49, "slope_cm-1_per_GPa": 5.2, "kinetic_energy_and_motion": "F 69%, Fe 17%"}, {"frequency_cm-1": 198, "symmetry": "Ag", "allowed_in": "Raman", "gruneisen_parameter": 1.33, "slope_cm-1_per_GPa": 4.6, "kinetic_energy_and_motion": "F 90%; bends FeF₆ groups"}, {"frequency_cm-1": 200, "symmetry": "Au", "allowed_in": "infrared", "gruneisen_parameter": 1.53, "slope_cm-1_per_GPa": 5.4, "kinetic_energy_and_motion": "F 80%"}, {"frequency_cm-1": 204, "symmetry": "Ag", "allowed_in": "Raman", "gruneisen_parameter": 1.36, "slope_cm-1_per_GPa": 4.9, "kinetic_energy_and_motion": "F 88%; bends FeF₆ groups"}, {"frequency_cm-1": 205, "symmetry": "Bu", "allowed_in": "infrared", "gruneisen_parameter": 1.62, "slope_cm-1_per_GPa": 5.8, "kinetic_energy_and_motion": "F 52%, Fe 18%, Sr 16%"}, {"frequency_cm-1": 209, "symmetry": "Bg", "allowed_in": "Raman", "gruneisen_parameter": 1.21, "slope_cm-1_per_GPa": 4.4, "kinetic_energy_and_motion": "F 91%"}, {"frequency_cm-1": 215, "symmetry": "Ag", "allowed_in": "Raman", "gruneisen_parameter": 1.81, "slope_cm-1_per_GPa": 6.8, "kinetic_energy_and_motion": "F 78%, Sr 17%"}, {"frequency_cm-1": 217, "symmetry": "Bu", "allowed_in": "infrared", "gruneisen_parameter": 0.94, "slope_cm-1_per_GPa": 3.6, "kinetic_energy_and_motion": "F 39%, Li 26%, Fe 26%"}, {"frequency_cm-1": 225, "symmetry": "Bu", "allowed_in": "infrared", "gruneisen_parameter": 1.51, "slope_cm-1_per_GPa": 6.0, "kinetic_energy_and_motion": "F 83%"}, {"frequency_cm-1": 229, "symmetry": "Bg", "allowed_in": "Raman", "gruneisen_parameter": 1.41, "slope_cm-1_per_GPa": 5.7, "kinetic_energy_and_motion": "F 72%, Li 16%"}, {"frequency_cm-1": 230, "symmetry": "Ag", "allowed_in": "Raman", "gruneisen_parameter": 1.79, "slope_cm-1_per_GPa": 7.2, "kinetic_energy_and_motion": "Li 47%, F 44%"}, {"frequency_cm-1": 233, "symmetry": "Au", "allowed_in": "infrared", "gruneisen_parameter": 1.92, "slope_cm-1_per_GPa": 7.9, "kinetic_energy_and_motion": "F 48%, Li 45%"}, {"frequency_cm-1": 239, "symmetry": "Bg", "allowed_in": "Raman", "gruneisen_parameter": 0.89, "slope_cm-1_per_GPa": 3.7, "kinetic_energy_and_motion": "F 85%; bends FeF₆ groups"}, {"frequency_cm-1": 240, "symmetry": "Bu", "allowed_in": "infrared", "gruneisen_parameter": 0.98, "slope_cm-1_per_GPa": 4.2, "kinetic_energy_and_motion": "F 84%; bends FeF₆ groups"}, {"frequency_cm-1": 248, "symmetry": "Au", "allowed_in": "infrared", "gruneisen_parameter": 1.39, "slope_cm-1_per_GPa": 6.1, "kinetic_energy_and_motion": "F 74%, Fe 20%; bends FeF₆ groups"}, {"frequency_cm-1": 252, "symmetry": "Ag", "allowed_in": "Raman", "gruneisen_parameter": 1.18, "slope_cm-1_per_GPa": 5.2, "kinetic_energy_and_motion": "F 68%, Fe 20%; bends FeF₆ groups"}, {"frequency_cm-1": 261, "symmetry": "Bu", "allowed_in": "infrared", "gruneisen_parameter": 0.84, "slope_cm-1_per_GPa": 3.9, "kinetic_energy_and_motion": "F 85%; bends FeF₆ groups"}, {"frequency_cm-1": 262, "symmetry": "Au", "allowed_in": "infrared", "gruneisen_parameter": 0.96, "slope_cm-1_per_GPa": 4.4, "kinetic_energy_and_motion": "F 62%, Li 31%"}, {"frequency_cm-1": 263, "symmetry": "Ag", "allowed_in": "Raman", "gruneisen_parameter": 1.35, "slope_cm-1_per_GPa": 6.2, "kinetic_energy_and_motion": "F 81%; bends FeF₆ groups"}, {"frequency_cm-1": 268, "symmetry": "Bg", "allowed_in": "Raman", "gruneisen_parameter": 0.73, "slope_cm-1_per_GPa": 3.4, "kinetic_energy_and_motion": "F 87%; bends FeF₆ groups"}, {"frequency_cm-1": 271, "symmetry": "Au", "allowed_in": "infrared", "gruneisen_parameter": 0.88, "slope_cm-1_per_GPa": 4.2, "kinetic_energy_and_motion": "F 70%, Fe 19%; bends FeF₆ groups"}, {"frequency_cm-1": 277, "symmetry": "Ag", "allowed_in": "Raman", "gruneisen_parameter": 1.15, "slope_cm-1_per_GPa": 5.6, "kinetic_energy_and_motion": "F 56%, Li 24%; bends FeF₆ groups"}, {"frequency_cm-1": 278, "symmetry": "Bu", "allowed_in": "infrared", "gruneisen_parameter": 1.26, "slope_cm-1_per_GPa": 6.1, "kinetic_energy_and_motion": "F 70%, Li 19%; bends FeF₆ groups"}, {"frequency_cm-1": 280, "symmetry": "Bg", "allowed_in": "Raman", "gruneisen_parameter": 1.27, "slope_cm-1_per_GPa": 6.2, "kinetic_energy_and_motion": "F 76%, Li 22%; bends FeF₆ groups"}, {"frequency_cm-1": 296, "symmetry": "Bu", "allowed_in": "infrared", "gruneisen_parameter": 2.33, "slope_cm-1_per_GPa": 12.1, "kinetic_energy_and_motion": "F 54%, Li 33%; bends FeF₆ groups"}, {"frequency_cm-1": 298, "symmetry": "Ag", "allowed_in": "Raman", "gruneisen_parameter": 1.63, "slope_cm-1_per_GPa": 8.5, "kinetic_energy_and_motion": "F 77%; bends FeF₆ groups"}, {"frequency_cm-1": 298, "symmetry": "Au", "allowed_in": "infrared", "gruneisen_parameter": 1.78, "slope_cm-1_per_GPa": 9.3, "kinetic_energy_and_motion": "F 74%, Li 15%; bends FeF₆ groups"}, {"frequency_cm-1": 299, "symmetry": "Bg", "allowed_in": "Raman", "gruneisen_parameter": 2.19, "slope_cm-1_per_GPa": 11.5, "kinetic_energy_and_motion": "F 59%, Li 31%; bends FeF₆ groups"}, {"frequency_cm-1": 316, "symmetry": "Bu", "allowed_in": "infrared", "gruneisen_parameter": 0.96, "slope_cm-1_per_GPa": 5.3, "kinetic_energy_and_motion": "F 76%, Li 20%; bends FeF₆ groups"}, {"frequency_cm-1": 325, "symmetry": "Ag", "allowed_in": "Raman", "gruneisen_parameter": 1.21, "slope_cm-1_per_GPa": 6.9, "kinetic_energy_and_motion": "F 74%; bends FeF₆ groups"}, {"frequency_cm-1": 327, "symmetry": "Au", "allowed_in": "infrared", "gruneisen_parameter": 1.29, "slope_cm-1_per_GPa": 7.4, "kinetic_energy_and_motion": "F 69%, Li 18%; bends FeF₆ groups"}, {"frequency_cm-1": 330, "symmetry": "Bg", "allowed_in": "Raman", "gruneisen_parameter": 1.01, "slope_cm-1_per_GPa": 5.9, "kinetic_energy_and_motion": "F 81%, Li 17%"}, {"frequency_cm-1": 345, "symmetry": "Bu", "allowed_in": "infrared", "gruneisen_parameter": 1.3, "slope_cm-1_per_GPa": 7.9, "kinetic_energy_and_motion": "F 49%, Li 41%"}, {"frequency_cm-1": 347, "symmetry": "Bg", "allowed_in": "Raman", "gruneisen_parameter": 1.27, "slope_cm-1_per_GPa": 7.8, "kinetic_energy_and_motion": "F 53%, Li 38%"}, {"frequency_cm-1": 351, "symmetry": "Au", "allowed_in": "infrared", "gruneisen_parameter": 1.06, "slope_cm-1_per_GPa": 6.6, "kinetic_energy_and_motion": "F 53%, Li 33%"}, {"frequency_cm-1": 353, "symmetry": "Ag", "allowed_in": "Raman", "gruneisen_parameter": 1.18, "slope_cm-1_per_GPa": 7.3, "kinetic_energy_and_motion": "F 65%, Li 26%"}, {"frequency_cm-1": 357, "symmetry": "Au", "allowed_in": "infrared", "gruneisen_parameter": 0.95, "slope_cm-1_per_GPa": 6.0, "kinetic_energy_and_motion": "F 82%; bends FeF₆ groups"}, {"frequency_cm-1": 358, "symmetry": "Ag", "allowed_in": "Raman", "gruneisen_parameter": 0.93, "slope_cm-1_per_GPa": 5.8, "kinetic_energy_and_motion": "F 66%, Li 25%; bends FeF₆ groups"}, {"frequency_cm-1": 360, "symmetry": "Bu", "allowed_in": "infrared", "gruneisen_parameter": 0.82, "slope_cm-1_per_GPa": 5.2, "kinetic_energy_and_motion": "F 92%; bends FeF₆ groups"}, {"frequency_cm-1": 365, "symmetry": "Bg", "allowed_in": "Raman", "gruneisen_parameter": 0.91, "slope_cm-1_per_GPa": 5.8, "kinetic_energy_and_motion": "F 92%; bends FeF₆ groups"}, {"frequency_cm-1": 371, "symmetry": "Au", "allowed_in": "infrared", "gruneisen_parameter": 0.79, "slope_cm-1_per_GPa": 5.2, "kinetic_energy_and_motion": "F 81%, Li 17%"}, {"frequency_cm-1": 378, "symmetry": "Ag", "allowed_in": "Raman", "gruneisen_parameter": 0.83, "slope_cm-1_per_GPa": 5.5, "kinetic_energy_and_motion": "F 90%; stretches Fe–F antisymmetrically"}, {"frequency_cm-1": 381, "symmetry": "Bu", "allowed_in": "infrared", "gruneisen_parameter": 1.04, "slope_cm-1_per_GPa": 7.0, "kinetic_energy_and_motion": "F 87%"}, {"frequency_cm-1": 387, "symmetry": "Bg", "allowed_in": "Raman", "gruneisen_parameter": 1.03, "slope_cm-1_per_GPa": 7.0, "kinetic_energy_and_motion": "F 86%"}, {"frequency_cm-1": 392, "symmetry": "Bu", "allowed_in": "infrared", "gruneisen_parameter": 0.87, "slope_cm-1_per_GPa": 6.0, "kinetic_energy_and_motion": "F 79%, Li 20%"}, {"frequency_cm-1": 393, "symmetry": "Bg", "allowed_in": "Raman", "gruneisen_parameter": 0.85, "slope_cm-1_per_GPa": 5.9, "kinetic_energy_and_motion": "F 78%, Li 20%; stretches Fe–F antisymmetrically"}, {"frequency_cm-1": 395, "symmetry": "Ag", "allowed_in": "Raman", "gruneisen_parameter": 0.89, "slope_cm-1_per_GPa": 6.2, "kinetic_energy_and_motion": "F 84%; stretches Fe–F antisymmetrically"}, {"frequency_cm-1": 396, "symmetry": "Au", "allowed_in": "infrared", "gruneisen_parameter": 0.81, "slope_cm-1_per_GPa": 5.7, "kinetic_energy_and_motion": "F 75%, Li 23%; stretches Fe–F antisymmetrically"}, {"frequency_cm-1": 441, "symmetry": "Ag", "allowed_in": "Raman", "gruneisen_parameter": 1.33, "slope_cm-1_per_GPa": 10.3, "kinetic_energy_and_motion": "Li 57%, F 42%"}, {"frequency_cm-1": 443, "symmetry": "Au", "allowed_in": "infrared", "gruneisen_parameter": 1.07, "slope_cm-1_per_GPa": 8.3, "kinetic_energy_and_motion": "F 51%, Li 38%"}, {"frequency_cm-1": 444, "symmetry": "Bu", "allowed_in": "infrared", "gruneisen_parameter": 1.28, "slope_cm-1_per_GPa": 10.0, "kinetic_energy_and_motion": "Li 50%, F 44%"}, {"frequency_cm-1": 451, "symmetry": "Bg", "allowed_in": "Raman", "gruneisen_parameter": 1.31, "slope_cm-1_per_GPa": 10.4, "kinetic_energy_and_motion": "Li 60%, F 38%"}, {"frequency_cm-1": 466, "symmetry": "Au", "allowed_in": "infrared", "gruneisen_parameter": 0.89, "slope_cm-1_per_GPa": 7.2, "kinetic_energy_and_motion": "F 54%, Li 27%, Fe 19%; stretches Fe–F antisymmetrically"}, {"frequency_cm-1": 468, "symmetry": "Ag", "allowed_in": "Raman", "gruneisen_parameter": 0.61, "slope_cm-1_per_GPa": 5.0, "kinetic_energy_and_motion": "F 63%, Fe 30%; stretches Fe–F antisymmetrically"}, {"frequency_cm-1": 471, "symmetry": "Bu", "allowed_in": "infrared", "gruneisen_parameter": 0.85, "slope_cm-1_per_GPa": 7.0, "kinetic_energy_and_motion": "F 61%, Fe 27%; stretches Fe–F antisymmetrically"}, {"frequency_cm-1": 479, "symmetry": "Bg", "allowed_in": "Raman", "gruneisen_parameter": 0.9, "slope_cm-1_per_GPa": 7.5, "kinetic_energy_and_motion": "F 65%, Fe 29%; stretches Fe–F antisymmetrically"}, {"frequency_cm-1": 485, "symmetry": "Ag", "allowed_in": "Raman", "gruneisen_parameter": 0.92, "slope_cm-1_per_GPa": 7.8, "kinetic_energy_and_motion": "F 66%, Fe 22%; stretches Fe–F antisymmetrically"}, {"frequency_cm-1": 485, "symmetry": "Bu", "allowed_in": "infrared", "gruneisen_parameter": 0.71, "slope_cm-1_per_GPa": 6.0, "kinetic_energy_and_motion": "F 67%, Fe 28%; stretches Fe–F antisymmetrically"}, {"frequency_cm-1": 488, "symmetry": "Au", "allowed_in": "infrared", "gruneisen_parameter": 0.85, "slope_cm-1_per_GPa": 7.3, "kinetic_energy_and_motion": "F 81%, Fe 18%; stretches Fe–F antisymmetrically"}, {"frequency_cm-1": 491, "symmetry": "Au", "allowed_in": "infrared", "gruneisen_parameter": 0.8, "slope_cm-1_per_GPa": 6.9, "kinetic_energy_and_motion": "F 57%, Fe 31%; stretches Fe–F antisymmetrically"}, {"frequency_cm-1": 494, "symmetry": "Ag", "allowed_in": "Raman", "gruneisen_parameter": 0.72, "slope_cm-1_per_GPa": 6.2, "kinetic_energy_and_motion": "F 55%, Fe 30%; stretches Fe–F antisymmetrically"}, {"frequency_cm-1": 511, "symmetry": "Bg", "allowed_in": "Raman", "gruneisen_parameter": 0.67, "slope_cm-1_per_GPa": 6.0, "kinetic_energy_and_motion": "F 56%, Fe 31%; stretches Fe–F antisymmetrically"}, {"frequency_cm-1": 537, "symmetry": "Bg", "allowed_in": "Raman", "gruneisen_parameter": 0.57, "slope_cm-1_per_GPa": 5.4, "kinetic_energy_and_motion": "F 85%; stretches Fe–F"}, {"frequency_cm-1": 541, "symmetry": "Ag", "allowed_in": "Raman", "gruneisen_parameter": 0.82, "slope_cm-1_per_GPa": 7.8, "kinetic_energy_and_motion": "F 94%; stretches Fe–F"}, {"frequency_cm-1": 543, "symmetry": "Bu", "allowed_in": "infrared", "gruneisen_parameter": 0.61, "slope_cm-1_per_GPa": 5.8, "kinetic_energy_and_motion": "F 78%, Li 18%; stretches Fe–F"}, {"frequency_cm-1": 545, "symmetry": "Au", "allowed_in": "infrared", "gruneisen_parameter": 0.83, "slope_cm-1_per_GPa": 7.9, "kinetic_energy_and_motion": "F 93%; stretches Fe–F"}, {"frequency_cm-1": 555, "symmetry": "Bu", "allowed_in": "infrared", "gruneisen_parameter": 0.77, "slope_cm-1_per_GPa": 7.5, "kinetic_energy_and_motion": "F 64%, Fe 29%; stretches Fe–F antisymmetrically"}, {"frequency_cm-1": 599, "symmetry": "Bg", "allowed_in": "Raman", "gruneisen_parameter": 0.68, "slope_cm-1_per_GPa": 7.1, "kinetic_energy_and_motion": "F 61%, Fe 25%; stretches Fe–F antisymmetrically"}], "bulk_modulus_GPa": 57, "percent_change_of_axes_for_1_percent_of_volume": {"a": 0.22, "b": 0.34, "c": 0.44}}, "structure": {"cell": {"a": 5.306, "b": 8.696, "c": 10.228, "beta": 92.68}, "sites": [["Li", "4e", 0.2039, 0.0814, 0.2598], ["Sr", "4e", 0.2504, 0.7005, 0.5029], ["Fe", "4e", 0.2932, 0.0828, 0.7399], ["F", "4e", 0.0247, 0.0406, 0.8632], ["F", "4e", 0.11, 0.2331, 0.6393], ["F", "4e", 0.1293, 0.5861, 0.148], ["F", "4e", 0.3834, 0.2421, 0.3519], ["F", "4e", 0.4053, 0.5939, 0.8566], ["F", "4e", 0.5125, 0.5371, 0.363]], "relaxed_in": "r²SCAN+U (U = 2.5 eV on Fe)", "starting_structure": "a calculated one from the Materials Project"}, "ground_state": {"method": "r²SCAN+U", "program": "dft", "energy_above_hull_meV_per_atom": 0, "magnetic_order": "antiferromagnetic", "kind_of_order_is_decided_in_this_method": false}, "notes_on_the_results": {"notes": ["A separate calculation of its harmonic spectrum, by frozen waves, found no imaginary mode at its own wavevectors.", "The remaining notes are on the crystal's structure and ground state.", "The magnetic order is undecided, since the lowest states are too close to rank with confidence."]}, "run_times": {"this_property": ["r²SCAN+U relaxation in a fixed cell, 9 runs (36 atoms, 90 k-points, spin-polarised): from 96 s (1 step) to 5.0 min (4 steps) on 16 vCPUs (Intel Xeon), summing to 31 min.", "r²SCAN+U finite-difference Γ-point phonons with their ground state, 3 runs (36 atoms, 24 k-points, spin-polarised): 27 to 38 min each on 16 vCPUs (Intel Xeon), summing to 1.7 h.", "Together these used 36 vCPU-hours."]}}